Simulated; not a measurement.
{"formula": "PdCu2Zn", "space_group": "I-4m2", "property": "electric field gradients and quadrupole couplings", "method": {"name": "r²SCAN", "program": "our DFT code", "known_error": "In our tests on 74 crystals, 83 quadrupole couplings of various elements lay typically 10% from the measured ones, and within 25% four times in five, though small ones can be far off."}, "notes": ["The gradients are for atoms at rest. Vzz is the tensor's principal value of largest size. A coupling is the size of eQVzz/h, for the isotope's tabulated quadrupole moment Q (Stone, IAEA, INDC(NDS)-0833, 2021). A site's number counts its element's sites in the structure's order.", "The gradient at Pd is what is left of large parts that cancel. In our repeats of gradients over 0.3 × 10²¹ V/m² that passed our other checks, our DFT code's and VASP's sizes differed by over a quarter at 3 of 36 sites of Pd and 12 of 55 of Pt."], "caution": "Some of these results are doubtful; see the notes after them.", "structure": {"cell": {"a": 3.75, "c": 7.276}, "sites": [["Pd", "2a", 0, 0, 0], ["Cu", "2b", 0, 0, 0.5], ["Cu", "2c", 0, 0.5, 0.25], ["Zn", "2d", 0, 0.5, 0.75]], "relaxed_in": "r²SCAN", "starting_structure": "a calculated one from the Alexandria database"}, "values": {"sites": {"Pd": {"Vzz_1e21_V_per_m2": 2.34, "asymmetry": 0.0, "isotope": "105Pd", "quadrupole_coupling_size_MHz": 37.3, "highest_NQR_line_MHz": 11.2}, "Cu1": {"Vzz_1e21_V_per_m2": 3.59, "asymmetry": 0.0, "Vzz_axis": "along c", "isotope": "63Cu", "quadrupole_coupling_size_MHz": 19.1, "highest_NQR_line_MHz": 9.54}, "Cu2": {"Vzz_1e21_V_per_m2": -2.34, "asymmetry": 0.0, "Vzz_axis": "along c", "isotope": "63Cu", "quadrupole_coupling_size_MHz": 12.5, "highest_NQR_line_MHz": 6.23}, "Zn": {"Vzz_1e21_V_per_m2": -1.65, "asymmetry": 0.0, "isotope": "67Zn", "quadrupole_coupling_size_MHz": 4.88, "highest_NQR_line_MHz": 1.46}}}, "ground_state": {"method": "r²SCAN", "program": "our DFT code", "energy_above_hull_meV_per_atom": 49, "magnetic_order": "none"}, "notes_on_the_results": {"notes": ["By Löwdin's projections, Cu1's d orbitals hold 9.80 electrons, and dxy + dx²−y² − (dxz + dyz)/2 − dz² is 0.00, with z along the axis of Vzz; Cu2's d orbitals hold 9.82 electrons, and dxy + dx²−y² − (dxz + dyz)/2 − dz² is 0.00, with z along the axis of Vzz. These counts move charge from anions to cations, so they compare only between sites with like neighbours, and to about 0.03 electron. A positive imbalance makes Vzz more positive, but uneven p orbitals, which aren't counted, often outweigh it.", "At Pd and Zn, a coarser mesh of k-points may change the gradient by up to a quarter, or by 0.04 × 10²¹ V/m² where it is small.", "The remaining notes are on the crystal's structure and ground state.", "Another structure of this formula, one built by analogy in space group P4/mmm, lies 25 meV per atom below the crystal."]}, "run_times": {"this_property": ["Our DFT code, r²SCAN single point with electric field gradients (4 atoms, 21,296 k-points): 61 s on 16 vCPUs (Intel Xeon).", "Our DFT code, r²SCAN single point with electric field gradients (4 atoms, 7,776 k-points): 71 s on 4 vCPUs (Intel Xeon).", "Our DFT code, r²SCAN single point (4 atoms, 4,500 k-points): 80 s on 4 vCPUs (Intel Xeon).", "Together these used 26 vCPU-minutes."]}}